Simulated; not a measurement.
{"property": "XPS core-level shifts at a defect", "host": "wurtzite AlN", "formula": "AlN", "space_group": "P6_3mc", "defect": "Y on a site of Al next to an interstitial N", "symbol": "Y_Al–N_i(-3)", "charge": -3, "series": ["Core-level shifts of Y in wurtzite AlN", "Core-level shifts of the host's atoms around a guest on a site of Al next to an interstitial N in wurtzite AlN"], "method": "Every value is calculated by DFT, and not measured, in the plane-wave PAW program VASP 6.6.1. The cell has 160 sites, on a lattice from r²SCAN in our DFT code, with one mean-value k-point, a cutoff of 410 eV and the PAW files Al_GW, N and Y_sv. The start is the lowest state of this charge in an earlier search of many sites, shapes and spins, in r²SCAN and HSE06. Its relaxation is in the meta-GGA r²SCAN, as a closed shell. That state's bonds, charges and core levels are used to choose at most three atoms, within 5.5 Å of the defect. On that structure, r²SCAN, the screened hybrid HSE06 and the GGA PBEsol give each one's binding energy as the difference of two total energies (ΔSCF), without and with a whole core hole. Its electron leaves the cell, the valence electrons relax, and the atoms and the other core electrons are held. The hole has no spin, and there is no spin–orbit coupling. Such an energy holds a constant of the PAW file, so only its shift is given, from a reference in the same supercell. Our own code aligns each cell with the perfect one by its far atoms' core levels, and takes out the potential of a charged defect's images, as Kumagai and Oba's point charges (Phys. Rev. B 89, 195205) in the crystal's calculated static permittivity. Bader charges are from critic2, with the smooth valence density summed in the whole density's basins, so they can differ from all-electron ones. The warm-ups start from neutral atoms' density, which in a charged cell draws a harmless warning from VASP's mixer (BRMIX).", "definitions": "A positive shift is to a higher binding energy. It's that between two peaks of one sample, with one Fermi level, in the limit of few defects. A defect that moves the Fermi level also moves all the peaks together, which isn't counted. A charged defect's own potential is counted, with no screening by free carriers or by a nearby defect of the other sign. The initial-state part is from the Kohn–Sham core level in the ground state, and the screening part is the rest, which is negative where the electrons screen the hole better than at the reference. The final state is the one that an SCF with a closed shell reached, and there are no satellites, widths or intensities. Few atoms lie beside a dilute defect, so a shift doesn't show that its peak could be seen. A small v is a vacancy.", "lab_check": "This method missed its lab check, whose mark was a mean miss of 25%. On 36 shifts of a host's atom with one or two known bonds changed, r²SCAN's mean miss was 0.63 eV, or 56% of the measured shifts' mean size (59% in HSE06 and 52% in PBEsol). Of the 34 that were measured at 0.3 eV or more, it gave 33 the right sign and 1 almost no shift, but it gave the smaller shift of Si–H in silicon the wrong sign. All are lines of O, C, Si, Ge or As, so no metal's line was checked, and none was measured at a lone defect in a bulk crystal. They are of the same bond at a surface, at an interface or in a film, where its strain, screening and charge differ. Our shift was too large in 13 of the 14 where our defect was charged (mostly O–H), and too small in 15 of the 22 where it was neutral. On 6 shifts between two forms of a guest, mostly in heavily doped or implanted samples, r²SCAN's mean miss was 2.55 eV (89%), with every sign right. Most of that miss is from two shifts in SiO₂ between forms of opposite charge, which it made about 2.5 times too large.", "known_error": "In our tests in r²SCAN, a cell about twice as large moved 35 shifts at 16 charged defects by a mean 0.02 eV (1.5% of their mean size) and at most 0.08, and 12 shifts at 6 neutral ones by a mean 0.04 eV (6%) and at most 0.15, at a deep defect in silicon. A cutoff of 600 eV with harder PAW files for the light elements moved 20 shifts by a mean 0.01 eV (0.7%). Like atoms' core levels in the perfect cells differ by up to 0.04 eV, and mostly by under 0.01, so a shift of under 0.1 eV means little. Searching 61 defects again, with three times the random moves, found a lower state at 7 of their 183 stable charges (4%).", "notes": ["In our tests on a few gas molecules, the frozen core of this PAW file for Al put two Al 2p shifts a mean 0.15 eV (12%) off all-electron ΔSCF's in PySCF."], "lines": [{"line": "Y 3d", "atom": "Y1", "which": "the defect's own Y", "neighbours_in_r²SCAN": "5 N at 2.13 to 2.40 Å", "Bader_charge_in_r²SCAN_e": 1.93, "against": "the line of Y_Al(0) in the same crystal", "shift_eV": {"r²SCAN": -1.86, "HSE06": -1.85, "PBEsol": -1.82}, "agreement_between_methods": "The three methods agree on the sign. They span 0.04 eV, or 2% of their mean size.", "parts_in_r²SCAN_eV": {"initial_state": -1.7, "screening": -0.16}, "alignment_and_images_included_in_r²SCAN_eV": -1.16, "reference_sites_in_r²SCAN": [{"neighbours": "5 N at 2.16 to 2.92 Å", "Bader_charge_e": 1.95}]}, {"line": "N 1s", "atom": "N2", "which": "part of the defect itself, on no site of N's own or sharing one", "neighbours_in_r²SCAN": "5 Al at 2.00 to 2.02 Å, 1 Y at 2.13 Å and 3 N at 2.28 to 2.39 Å", "Bader_charge_in_r²SCAN_e": -2.3, "against": "the line of N in the perfect crystal", "shift_eV": {"r²SCAN": -3.52, "HSE06": -3.52, "PBEsol": -3.28}, "agreement_between_methods": "The three methods agree on the sign. They span 0.24 eV, or 7% of their mean size.", "parts_in_r²SCAN_eV": {"initial_state": -3.17, "screening": -0.35}, "alignment_and_images_included_in_r²SCAN_eV": -1.12, "reference_sites_in_r²SCAN": [{"neighbours": "4 Al at 1.89 to 1.90 Å", "Bader_charge_e": -2.4}]}, {"line": "Al 2p", "atom": "Al6", "which": "the Al whose bonds the defect changes most, or one of several such, which is on or near a site of its own, 2.0 Å from the nearest part of the defect", "neighbours_in_r²SCAN": "5 N at 1.91 to 2.02 Å", "Bader_charge_in_r²SCAN_e": 2.42, "against": "the line of Al in the perfect crystal", "shift_eV": {"r²SCAN": -1.74, "HSE06": -1.75, "PBEsol": -1.7}, "agreement_between_methods": "The three methods agree on the sign. They span 0.05 eV, or 3% of their mean size.", "parts_in_r²SCAN_eV": {"initial_state": -1.61, "screening": -0.13}, "alignment_and_images_included_in_r²SCAN_eV": -1.09, "reference_sites_in_r²SCAN": [{"neighbours": "4 N at 1.89 to 1.90 Å", "Bader_charge_e": 2.4}]}], "structure_in_r²SCAN": {"shape": "One Y lies on a 4-fold site of Al, with 5 N at 2.13 to 2.40 Å. One N lies between the sites, with 5 Al at 2.00 to 2.02 Å, 1 Y at 2.13 Å and 3 N at 2.28 to 2.39 Å. Those two atoms are 2.13 Å apart. Of the host's other atoms, these have drawn together: Al–N from 3.08 to 2.20 Å.", "largest_force_eV_per_Å": 0.02, "triplet_above_the_closed_shell_at_this_structure_and_k_point_eV": 3.94, "nearest_and_most_shifted_atoms": {"columns": "atom, x, y and z (Å from the defect's middle), Bader charge (e), and initial-state shift (eV; Al 2p, N 1s and Y 3d) from its own site in the perfect crystal, or for one of the defect's own atoms from its reference", "rows": ["Y1 -0.776 0.448 -0.580 +1.93 -1.70", "N2 0.776 -0.448 0.580 -2.30 -3.17", "Al3 2.205 -1.265 1.709 +2.41 -1.51", "Al4 0.791 -2.138 -0.502 +2.42 -1.61", "Al5 -0.599 -1.309 1.774 +2.41 -1.53", "Al6 2.244 0.402 -0.508 +2.42 -1.61", "Al7 0.837 1.186 1.775 +2.41 -1.59", "N8 0.974 1.509 -1.410 -2.28 -2.10", "N9 -0.804 -1.605 -1.410 -2.28 -2.10", "N10 -2.595 1.515 -1.365 -2.33 -1.80", "N11 2.634 0.608 1.377 -2.36 -2.75", "N12 0.810 -2.585 1.378 -2.36 -2.74", "N13 -0.991 0.588 1.809 -2.32 -2.73", "N14 2.388 -1.370 -1.323 -2.39 -1.77", "N15 -0.790 0.464 -3.731 -2.41 -0.76", "Al16 -2.337 -2.295 -0.703 +2.39 -1.34", "Al17 4.062 1.458 1.887 +2.39 -1.95", "Al18 0.784 -4.248 1.886 +2.39 -1.93"]}, "references": {"Y_Al(0)": "One Y lies on a 4-fold site of Al, with 5 N at 2.16 to 2.92 Å."}, "primitive_cell_Å": ["3.1071 0.0000 0.0000", "-1.5536 2.6908 0.0000", "0.0000 0.0000 4.9789"], "supercell_matrix": [[-4, 0, 0], [1, -2, 2], [2, 5, 0]], "nearest_image_Å": 12.4}, "run_times": ["r²SCAN relaxation in VASP, with core levels and a triplet's single point, 2 runs (160 to 161 atoms): 525 to 799 s each on 16 vCPUs (AMD EPYC).", "r²SCAN relaxation of the perfect cell in VASP, with core levels (160 atoms): 205 s on 16 vCPUs (AMD EPYC).", "r²SCAN single point in VASP, and its Bader charges in critic2, 3 runs (160 to 161 atoms): 164 to 245 s each on 16 vCPUs (AMD EPYC).", "r²SCAN single points without a core hole and with each, in VASP, from a semilocal warm-up, 4 runs (160 to 161 atoms): 252 to 989 s each on 16 vCPUs (AMD EPYC, Intel Xeon).", "HSE06 single point without a core hole, in VASP, from a semilocal warm-up, 3 runs (160 to 161 atoms): 615 to 633 s each on 16 vCPUs (AMD EPYC, Intel Xeon).", "HSE06 single point with a core hole, in VASP, from a semilocal warm-up, 6 runs (160 to 161 atoms): 383 to 627 s each on 16 vCPUs (AMD EPYC, Intel Xeon).", "PBEsol single points without a core hole and with each, in VASP, from a semilocal warm-up, 4 runs (160 to 161 atoms): 89 to 1,337 s each on 16 vCPUs (AMD EPYC, Intel Xeon).", "PBEsol single point without a core hole, in VASP, from a semilocal warm-up (160 atoms): 59 s on 16 vCPUs (Intel Xeon)."]}